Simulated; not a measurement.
{"formula": "YCu3V4O12", "space_group": "C2/m", "property": "magnetic moments under pressure", "method": {"name": "r²SCAN+U (U = 1 eV on V), from cells of slightly less and more volume with the shape and atoms relaxed, at 0 K", "program": "dft", "known_error": "In our tests of r²SCAN on three strongly magnetic metals, the net moment's fall with pressure was within 12% of the measured one in two of them, but three times too small in YFe₂, and in 29 crystals whose d ln m/d ln V was 1 or more, another meta-GGA found no magnetic order in half, and typically differed by a factor of two in the rest."}, "notes": ["The remaining notes are on the crystal's structure and ground state.", "The crystal's structure is within 0.1 Å of space group Im-3.", "r²SCAN binds monovalent Cu in oxides too weakly against divalent Cu and the metal, by about 0.1 eV for each Cu atom in our test against measurement. So it makes Cu₂O unstable against CuO and Cu, though the real one is stable.", "r²SCAN+U can choose the wrong magnetic order, or give one to a crystal that really has none.", "With a U, an order of the d orbitals can distort a crystal far more than it really does."], "caution": "Some of these results are doubtful; see the notes after them.", "structure": {"cell": {"a": 10.331, "b": 7.304, "c": 7.287, "beta": 134.69}, "sites": [["Y", "2a", 0, 0, 0], ["Cu", "2b", 0, 0.5, 0], ["Cu", "2c", 0, 0, 0.5], ["Cu", "2d", 0, 0.5, 0.5], ["V", "4e", 0.25, 0.25, 0], ["V", "4f", 0.25, 0.25, 0.5], ["O", "4i", 0.298, 0, 0.4789], ["O", "4i", 0.2995, 0, 0.1247], ["O", "8j", 0.0021, 0.1777, 0.2999], ["O", "8j", 0.178, 0.2964, 0.1725]], "relaxed_in": "r²SCAN+U (U = 1 eV on V)", "starting_structure": "a calculated one from the Materials Cloud three-dimensional crystals database, as copied in the data set Massive Atomic Diversity"}, "values": {"log_moment_slope_with_log_volume": 0.82, "hydrostatic_bulk_modulus_GPa": 232}, "ground_state": {"method": "r²SCAN+U", "program": "dft", "energy_above_hull_meV_per_atom": 41, "magnetic_order": "ferrimagnetic"}, "notes_on_the_results": {"notes": ["With 2% less and more volume (steps of 0.02 in ln V), and the shape and atoms relaxed, in the same magnetic order, the pressure changes by +4.84 and −4.43 GPa, which is a bulk modulus of 232 GPa. Each 1% of volume changes a by 0.32%, b by 0.33% and c by 0.33%, and the angles too.", "The integral of the spin density's size, which is 0.39 μB per atom, changes by −1.64% when squeezed and by +1.63% when stretched, so d ln m/d ln V is 0.82. The net moment doesn't change.", "Its elastic constants didn't settle whether the structure is mechanically stable, and these results are for it with its symmetry kept.", "The remaining notes are on the crystal's structure and ground state.", "The crystal's relaxation began in space group Im-3 with 20 atoms in the primitive cell, and didn't keep that symmetry.", "The crystal comes out as a metal with its U, which suits insulators: a U favours moments, and an order of charges or orbitals that would open a gap can be missed."]}, "run_times": {"this_property": ["r²SCAN+U relaxation in a fixed cell, 7 runs (20 atoms, 500 k-points, spin-polarised): from 69 s (1 step) to 3.0 min (5 steps) on 16 vCPUs (AMD EPYC), summing to 14 min."]}}